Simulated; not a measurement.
{"formula": "ZrPdAu", "space_group": "I4mm", "property": "plasma frequency and Fermi velocity", "method": {"name": "r²SCAN", "program": "The DFT code and BoltzTraP2 26.3.1", "known_error": "In our tests on 28 metals, its plasma frequencies missed the measured ones by 13% in the median and were mostly too high, most of all in the magnets Fe and FeSn, at 1.7 and 2.6 times the measured."}, "notes": ["BoltzTraP2 interpolated the bands from 338 irreducible k-points. The sums over the Fermi surface are at 300 K, without spin–orbit coupling. The plasma frequency is Drude's, unscreened. All electrons are taken to have one mean free path λ, which isn't calculated. Correlations that make electrons heavier are left out."], "values": {"plasma_frequency_eV": 4.38, "rms_fermi_velocity_1e5_m_per_s": 5.89, "resistivity_times_mean_free_path_1e-16_ohm_m2": 15.6, "lowest_plasma_frequency_eV": 4.03, "highest_plasma_frequency_eV": 4.55, "resistivity_times_mean_free_path_along_best_axis_1e-16_ohm_m2": 15.0, "resistivity_times_mean_free_path_along_worst_axis_1e-16_ohm_m2": 17.2}, "structure": {"cell": {"a": 3.52, "c": 8.672}, "sites": [["Zr", "2a", 0, 0, 0], ["Pd", "2a", 0, 0, 0.3396], ["Au", "2a", 0, 0, 0.6681]], "relaxed_in": "r²SCAN", "starting_structure": "a calculated one from the Open Quantum Materials Database"}, "ground_state": {"method": "r²SCAN", "program": "dft", "energy_above_hull_meV_per_atom": 0, "magnetic_order": "none"}, "notes_on_the_results": {"notes": ["The plasma frequency is 4.55 eV in the ab plane and 4.03 along c, with a root mean square of 4.38. On their own k-mesh, these sums have 0.38 states per eV and atom at the Fermi level.", "The resistivity times λ is 15.0 × 10⁻¹⁶ Ω m² in the ab plane and 17.2 along c, with a harmonic mean of 15.6."]}, "run_times": {"this_property": ["r²SCAN single point with band energies, 3 runs (3 atoms, 864 k-points): from 12 s (bands at 153 k-points) to 17 s (bands at 338 k-points) on 4 vCPUs (AMD EPYC), summing to 42 s.", "BoltzTraP2, band interpolation and Boltzmann transport, 2 runs (3 atoms, 1 band): 4 s (153 irreducible k-points) and 6 s (338 irreducible k-points) on 4 vCPUs (AMD EPYC).", "Together these used 3.5 vCPU-minutes."]}}